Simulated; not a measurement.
{"reaction": "[Cu(H₂O)₄]⁺ + C₃H₁₀N₂ ⇌ [Cu(C₃H₁₀N₂)(H₂O)]⁺ + 3 H₂O", "what": "Binding of C₃H₁₀N₂, to give Cu(I) with 1 × 1,3-diaminopropane, at a net charge of +1", "ligand": {"name": "1,3-diaminopropane", "as_a_neutral_molecule": "C₃H₁₀N₂", "SMILES_without_its_movable_protons,_and_with_its_donors_numbered": "[NH2:1]CCC[NH2:2]"}, "about": "An equilibrium in water at 25 °C and infinite dilution, of the sort that decides what wet etches, cleans and polishes dissolve and keep in solution. A complex here has one central atom, and is given in its lowest form found, with whatever number of bound waters that has. Ions and ligands are crossed to fill series, so many of these species would really precipitate, polymerise or react further, or form too slowly to be seen, and none of that is considered.", "series": ["Binding of C₃H₁₀N₂, to give M(I) with 1 × 1,3-diaminopropane, at a net charge of +1", "Binding of L, with a charge of 0, to give Cu(I) with 1 × L, at a net charge of +1", "Binding of C₃H₁₀N₂, to give Cu(I) with n × 1,3-diaminopropane, at a net charge of +1"], "method": {"solvent": "There are two models of the water, both inside a continuum. The fuller one gives each solute 12 explicit outer waters, beyond any that are bound to its centre. The other has no outer waters. The continuum has no hydrogen bonds, and hydrates small or highly charged ions too weakly, so without outer waters a reaction that neutralises charge is often too favourable by many powers of ten.", "structures": "The learned potential OrbMol-v2, with a cheap continuum and corrections from DFT, searched the number of bound waters, the donors, the protons' places, the shape and the conformation. The lowest forms were then relaxed in B3LYP-D4 by PySCF, in C-PCM water with SMD's radii, with def2-SVP on H to F, def2-TZVP on heavier atoms (less the main groups' f functions), and diffuse functions on N, chalcogens and halogens. They were ranked by their free energy in ωB97M-V, the main method, less 8 kJ/mol for each bound water, which is our estimate of its gain from outer waters. The lowest was given outer waters, as were any close second and any likely form with one or two more bound waters, which may last only among outer ones. The lowest of those was then taken, by that method and the potential's vibrations, or by DFT's own where those were in doubt. It's used in every method. The model with no outer waters uses the form from which that cluster was begun, which needn't be its own lowest. Except under its clusters, a species is described below as it is with no outer waters.", "outer_waters": "The learned potential searched about 250 arrangements of the outer waters on that form, and B3LYP-D4 relaxed the whole of the likeliest cluster in which the solute keeps its protons and ligands. Its vibrations are from one-sided differences of DFT's forces, less the potential's estimate of their anharmonic error. A solute X has the chemical potential of X(H₂O)₁₂, less that of (H₂O)₁₂ at a twelfth of the liquid's concentration. One minimum so stands for the liquid's many arrangements. Bound waters may come off as it relaxes, which leaves more than 12 outer ones, and those further ones are subtracted at water's own chemical potential. The solute's conformation isn't searched again among the waters, so it may keep an inner hydrogen bond that they would really open. A free ligand, or an ion with only water's ligands, usually has the mean of two or three independent searches. Any CCSD(T) value with outer waters is ωB97M-V's, plus what CCSD(T) changes in the reaction without them, in which each proton is for this counted as H₃O⁺ less H₂O. There is none if a species has another form among the waters.", "free_energies": "All methods share the terms for nuclear motion: a rigid rotor with B3LYP-D4's unscaled harmonic vibrations, from differences of its forces, with Grimme's free-rotor entropy for modes under about 100 cm⁻¹. Small imaginary wavenumbers, which waters' nearly free turns often give, count as real. The terms include the spin's multiplicity and the symmetry number, which for a complex and its clusters is that of its donors on the nearest ideal polyhedron, halved if it's chiral and its ligand isn't. A linear complex has the whole molecule's, if that is larger. Other forms, conformers and orbital degeneracy aren't counted. Solutes are at 1 mol/L, and water is the pure liquid.", "energies": "Final energies are single points by PySCF, in the def2-TZVPD basis with density fitting, in SMD's continuum of water at 25 °C, with SMD18's radii for Br and I and at least 2 Å for each metal. Elements past Kr have def2's scalar-relativistic core potentials, and there is no other relativity, no spin–orbit coupling and no counterpoise correction. The second continuum is C-PCM, with 1.2 times the van der Waals radii (1.32 Å for H, and at least 2.4 Å for metals) and no surface tensions. The values in a vacuum are on the same structures. There most ions with two or more negative charges don't bind their last electrons, which only the basis holds in. CCSD(T) is a composite estimate of its basis limit in a vacuum, with ωB97M-V's solvation energy added: Hartree–Fock in quadruple zeta, MP2's correlation extrapolated from triple and quadruple zeta (both by PySCF), and Psi4's DLPNO-CCSD(T) less its local MP2 in triple zeta, with its normal cut-offs, but for a tight one on pairs and looser ones on triples. The bases are jun-cc-pV(n+d)Z for H, B to F and Al to Cl, cc-pwCVnZ for the d block, and aug-cc-pwCVnZ less its highest diffuse shell for the heavier p block, with core potentials from Cu on. The d block's outer cores and the heavier p block's d shells are correlated, and other cores are frozen. On 14 small reactions of ours, the local approximation was 0.014 eV (0.6% of their mean size) from canonical CCSD(T) on average, and at most 0.04 eV (3%), and bound every complex a little too weakly.", "water": "With outer waters, a water molecule's chemical potential is the step from (H₂O)₁₂ to (H₂O)₁₃, by the means of about 16 searches of each. Without them, it's that of one molecule in the continuum, at 55.34 mol/L.", "properties": "Charges, spins and Wiberg's bond orders are of ωB97M-V's orbitals in SMD, in intrinsic atomic orbitals that are built on the free atoms' Hartree–Fock orbitals. The frontier levels are that calculation's too, where the lowest empty one is often a diffuse state, and the dipole is about the centre of mass.", "tests": "Of 464 species that were searched again with twice the starts, 13 came out over 14 kJ/mol lower with outer waters, which is 2.5 powers of ten in a constant, and 13 as much higher. The largest fall was 25 kJ/mol. Of 925 searches of outer waters on ions that had several, 1 ended over 25 kJ/mol above their middle one, or the lower of two. Such a stray is left out, but wouldn't be noticed in a complex with a ligand, which nearly always has only one. In 189 reactions with no outer waters, ωB97M-V/def2-QZVPPD was 2.9 kJ/mol from the main method on average (4.2% of their free energies' mean size). In 189 reactions with no outer waters, ωB97M-V by Psi4 was 0.9 kJ/mol from the main method on average (1.3% of their free energies' mean size).", "runs": "The runs below include those on rival forms, whose warnings needn't apply to the forms that are used."}, "results": [{"model": "with 12 outer waters", "equation": "[Cu(H₂O)₄]⁺ + C₃H₁₀N₂ ⇌ [Cu(C₃H₁₀N₂)(H₂O)]⁺ + 3 H₂O", "known_error": "Against 553 binding constants that were measured, or follow from measured constants, ωB97M-V's values with 12 outer waters were 2.5 powers of ten off on average (50% of their mean size), with a mean error of +1.8. The other methods' average misses were: PBE0-D3(BJ) 3.3, r²SCAN-D4 2.9, CCSD(T) 2.5 (on 131). Between like-charged cases that differ only in the ion or the ligand, the 2741 changes were off by 67% of their measured mean size, and 92% of the 1754 of a power of ten or more had the right sign. Within one oxidation state, the 2708 changes were off by 67% of their measured mean size, and 92% of the 1736 of a power of ten or more had the right sign. The check of ωB97M-V, whose marks were 2 powers of ten, 50% and 85%, was missed. For the 172 with a ligand that we class, like this one, as binding by two donors, the mean error was +2.3, with a standard deviation of 1.8. For the 8 with this case's charges, the mean error was +0.3, with a standard deviation of 1.5. For the 5 with this ion, the mean error was −1.1, with a standard deviation of 1.3. For the 2 with this ligand, the mean error was +3.4.", "scatter": "Independent searches of one solute's outer waters scatter by about 6 kJ/mol, which here is a standard deviation of about 1.4 in the value.", "log₁₀ K of binding": {"ωB97M-V": 7.2, "PBE0-D3(BJ)": 8.7, "r²SCAN-D4": 8.2, "CCSD(T)": 9.7}, "agreement": "The 4 methods agree in sign, and span 2.5, or 35% of ωB97M-V's value. They share the structures and the model of the water, whose errors aren't in that spread."}, {"model": "with no outer waters", "equation": "[Cu(H₂O)₄]⁺ + C₃H₁₀N₂ ⇌ [Cu(C₃H₁₀N₂)(H₂O)]⁺ + 3 H₂O", "known_error": "Against 553 binding constants that were measured, or follow from measured constants, ωB97M-V's values with no outer waters were 9.3 powers of ten off on average (185% of their mean size), with a mean error of +9.3. The other methods' average misses were: PBE0-D3(BJ) 10.0, r²SCAN-D4 10.1, LC-ωPBE-D3(BJ) 10.4, CCSD(T) 9.1 (on 188). Between like-charged cases that differ only in the ion or the ligand, the 2741 changes were off by 121% of their measured mean size, and 93% of the 1754 of a power of ten or more had the right sign. Within one oxidation state, the 2708 changes were off by 120% of their measured mean size, and 93% of the 1736 of a power of ten or more had the right sign. The check of ωB97M-V, whose marks were 2 powers of ten, 50% and 85%, was missed. For the 172 with a ligand that we class, like this one, as binding by two donors, the mean error was +9.8, with a standard deviation of 4.6. For the 8 with this case's charges, the mean error was +3.2, with a standard deviation of 1.3. For the 5 with this ion, the mean error was +1.9, with a standard deviation of 2.8. For the 2 with this ligand, the mean error was +6.6.", "log₁₀ K of binding": {"ωB97M-V": 12.2, "PBE0-D3(BJ)": 13.5, "r²SCAN-D4": 13.3, "LC-ωPBE-D3(BJ)": 15.3, "CCSD(T)": 14.8}, "agreement": "The 5 methods agree in sign, and span 3.1, or 25% of ωB97M-V's value. They share the structures and the model of the water, whose errors aren't in that spread.", "in_another_continuum": {"ωB97M-V in C-PCM": 13.3}}], "free_energy's_parts_kJ_per_mol": {"ωB97M-V energy in a vacuum": -54.4, "ωB97M-V SMD solvation": 2.3, "B3LYP-D4 nuclear motion, with spin and symmetry": -17.9, "total with no outer waters": -69.9, "ωB97M-V change to the model with outer waters": 29.0, "total with 12 outer waters": -40.8}, "species": [{"species": "[Cu(H₂O)₄]⁺", "spin": "singlet", "coordination_number": 4, "shape": "tetrahedral", "bonds_to_the_centre": [{"donor": "H₂O", "B3LYP-D4_lengths_Å": [2.13, 2.135, 2.158, 2.171], "ωB97M-V_bond_orders": [0.12, 0.11, 0.1, 0.1]}], "ωB97M-V_charges_e": {"Cu": 0.76, "H₂O, on average": 0.06}, "most_positive_proton": {"on": "O", "ωB97M-V_charge_e": 0.43, "B3LYP-D4_bond_length_Å": 0.97}, "ωB97M-V_levels_eV": {"highest filled": -8.526, "lowest empty": 0.333}, "ωB97M-V_dipole_D": 4.19, "ωB97M-V_SMD_solvation_energy_kJ_per_mol": -285.2, "CCSD_T1_diagnostic": 0.0129, "B3LYP-D4_zero_point_energy_kJ_per_mol": 247.7, "B3LYP-D4_symmetric_stretch_of_the_bonds_to_the_centre_cm⁻¹": 277, "symmetry_number": 12, "searched": {"relaxations by the learned potential": 264, "constitutions ranked by DFT": 9, "forms that DFT began to relax": 6}, "other_forms": [{"form": "[Cu(H₂O)₃]⁺", "spin": "singlet", "shape": "T-shaped", "donors": {"H₂O": 3}, "free_energy_above_it_with_no_outer_waters_kJ_per_mol": {"ωB97M-V": -3.2, "PBE0-D3(BJ)": -3.8, "r²SCAN-D4": -4.4, "LC-ωPBE-D3(BJ)": -6.5}}, {"form": "[Cu(H₂O)₂]⁺", "spin": "singlet", "shape": "linear", "donors": {"H₂O": 2}, "free_energy_above_it_with_no_outer_waters_kJ_per_mol": {"ωB97M-V": -0.9, "PBE0-D3(BJ)": -2.3, "r²SCAN-D4": 0.8, "LC-ωPBE-D3(BJ)": -6.2}}], "forms_compared_with_outer_waters": {"about": "Each is from its own search, and as DFT left it. Their free energies are by ωB97M-V and the learned potential's vibrations, and are unsure by about 10 kJ/mol. ", "forms": [{"form": "[Cu(H₂O)₄]⁺", "spin": "singlet", "shape": "tetrahedral", "donors": {"H₂O": 4}, "free_energy_kJ_per_mol": 0}, {"form": "[Cu(H₂O)₃]⁺", "spin": "singlet", "shape": "trigonal planar", "donors": {"H₂O": 3}, "free_energy_kJ_per_mol": 6}]}, "its_clusters_with_outer_waters": [{"hydrogen_bonds_given_to_the_outer_waters": 8, "hydrogen_bonds_taken_from_them": 4, "ωB97M-V_charge_on_them_e": 0.31, "B3LYP-D4_bonds_to_the_centre_Å": {"H₂O": [2.062, 2.175, 2.176, 2.201]}, "ωB97M-V_chemical_potential_less_that_with_no_outer_waters_kJ_per_mol": -1.8}, {"hydrogen_bonds_given_to_the_outer_waters": 8, "hydrogen_bonds_taken_from_them": 4, "ωB97M-V_charge_on_them_e": 0.32, "B3LYP-D4_bonds_to_the_centre_Å": {"H₂O": [2.064, 2.183, 2.183, 2.208]}, "ωB97M-V_chemical_potential_less_that_with_no_outer_waters_kJ_per_mol": -3.8}]}, {"species": "C₃H₁₀N₂", "spin": "singlet", "most_positive_proton": {"on": "N", "ωB97M-V_charge_e": 0.289, "B3LYP-D4_bond_length_Å": 1.022}, "ωB97M-V_most_negative_donor's_charge_e": -0.72, "ωB97M-V_levels_eV": {"highest filled": -8.864, "lowest empty": 1.436}, "ωB97M-V_dipole_D": 2.44, "ωB97M-V_SMD_solvation_energy_kJ_per_mol": -39.0, "CCSD_T1_diagnostic": 0.009, "B3LYP-D4_zero_point_energy_kJ_per_mol": 362.8, "symmetry_number": 2, "searched": {"relaxations by the learned potential": 132, "constitutions ranked by DFT": 1, "forms that DFT began to relax": 5}, "its_clusters_with_outer_waters": [{"hydrogen_bonds_given_to_the_outer_waters": 0, "hydrogen_bonds_taken_from_them": 2, "ωB97M-V_charge_on_them_e": -0.26, "ωB97M-V_chemical_potential_less_that_with_no_outer_waters_kJ_per_mol": 13.5}, {"hydrogen_bonds_given_to_the_outer_waters": 0, "hydrogen_bonds_taken_from_them": 2, "ωB97M-V_charge_on_them_e": -0.23, "ωB97M-V_chemical_potential_less_that_with_no_outer_waters_kJ_per_mol": 12.5}, {"hydrogen_bonds_given_to_the_outer_waters": 1, "hydrogen_bonds_taken_from_them": 2, "ωB97M-V_charge_on_them_e": -0.23, "ωB97M-V_chemical_potential_less_that_with_no_outer_waters_kJ_per_mol": 10.0}]}, {"species": "[Cu(C₃H₁₀N₂)(H₂O)]⁺", "spin": "singlet", "coordination_number": 3, "shape": "distorted trigonal planar", "bonds_to_the_centre": [{"donor": "amine N of C₃H₁₀N₂", "B3LYP-D4_lengths_Å": [2.051, 2.052], "ωB97M-V_bond_orders": [0.17, 0.17]}, {"donor": "H₂O", "B3LYP-D4_lengths_Å": [2.045], "ωB97M-V_bond_orders": [0.14]}], "ωB97M-V_charges_e": {"Cu": 0.72, "C₃H₁₀N₂": 0.2, "H₂O": 0.08}, "most_positive_proton": {"on": "O", "ωB97M-V_charge_e": 0.435, "B3LYP-D4_bond_length_Å": 0.971}, "ωB97M-V_levels_eV": {"highest filled": -8.133, "lowest empty": 0.602}, "ωB97M-V_dipole_D": 3.04, "ωB97M-V_SMD_solvation_energy_kJ_per_mol": -229.5, "CCSD_T1_diagnostic": 0.0139, "B3LYP-D4_zero_point_energy_kJ_per_mol": 437.5, "symmetry_number": 2, "searched": {"relaxations by the learned potential": 176, "constitutions ranked by DFT": 9, "forms that DFT began to relax": 9}, "other_forms": [{"form": "[Cu(C₃H₁₀N₂)(H₂O)₂]⁺", "spin": "singlet", "shape": "tetrahedral", "donors": {"amine N of C₃H₁₀N₂": 2, "H₂O": 2}, "free_energy_above_it_with_no_outer_waters_kJ_per_mol": {"ωB97M-V": 8.0, "PBE0-D3(BJ)": 9.1, "r²SCAN-D4": 5.6, "LC-ωPBE-D3(BJ)": 10.5}}], "B3LYP-D4_harmonic_wavenumbers_cm⁻¹": "17 46 106 111 146 164 300 307 325 365 381 395 443 522 528 584 795 881 907 948 997 1045 1063 1082 1124 1128 1243 1289 1316 1333 1376 1414 1422 1428 1465 1466 1581 1586 1587 3021 3025 3029 3082 3086 3091 3470 3471 3536 3537 3757 3829", "B3LYP-D4_atoms_Å": "Cu 0.000 0.000 0.000; N -0.476 -0.277 -1.975; C -1.873 0.115 -2.285; C -2.245 1.500 -1.756; C -2.464 1.618 -0.246; N -1.204 1.574 0.535; H -0.313 -1.234 -2.299; H 0.164 0.305 -2.524; H -2.037 0.092 -3.377; H -2.539 -0.642 -1.840; H -3.190 1.790 -2.243; H -1.494 2.242 -2.084; H -3.101 0.788 0.099; H -3.007 2.555 -0.034; H -0.673 2.432 0.362; H -1.425 1.591 1.534; O 1.289 -1.064 1.179; H 1.683 -0.579 1.922; H 2.034 -1.489 0.725", "forms_compared_with_outer_waters": {"about": "Each is from its own search, and as DFT left it. Their free energies are by ωB97M-V and the learned potential's vibrations, and are unsure by about 10 kJ/mol. ", "forms": [{"form": "[Cu(C₃H₁₀N₂)(H₂O)]⁺", "spin": "singlet", "shape": "trigonal planar", "donors": {"amine N of C₃H₁₀N₂": 2, "H₂O": 1}, "free_energy_kJ_per_mol": 0}, {"form": "[Cu(C₃H₁₀N₂)(H₂O)₂]⁺", "spin": "singlet", "shape": "tetrahedral", "donors": {"amine N of C₃H₁₀N₂": 2, "H₂O": 2}, "free_energy_kJ_per_mol": 9}]}, "its_clusters_with_outer_waters": [{"hydrogen_bonds_given_to_the_outer_waters": 3, "hydrogen_bonds_taken_from_them": 1, "ωB97M-V_charge_on_them_e": 0.14, "B3LYP-D4_bonds_to_the_centre_Å": {"amine N of C₃H₁₀N₂": [2.031, 2.076], "H₂O": [2.005]}, "ωB97M-V_chemical_potential_less_that_with_no_outer_waters_kJ_per_mol": 11.1}], "the_first_cluster's_B3LYP-D4_atoms_Å": "Cu 0.000 0.000 0.000; N -0.657 -0.241 -1.906; C -2.131 -0.387 -1.986; C -2.893 0.711 -1.241; C -2.888 0.626 0.287; N -1.589 0.995 0.892; H -0.215 -1.048 -2.351; H -0.371 0.569 -2.462; H -2.451 -0.395 -3.042; H -2.392 -1.369 -1.561; H -3.944 0.656 -1.569; H -2.527 1.704 -1.563; H -3.120 -0.406 0.595; H -3.694 1.269 0.683; H -1.445 2.003 0.798; H -1.609 0.799 1.899; O 1.485 -0.752 1.118; H 1.588 -0.472 2.061; H 2.377 -0.990 0.743; O 1.480 -2.761 4.656; H 1.752 -2.861 5.581; H 1.595 -1.806 4.439; O -1.265 -0.087 3.744; H -1.748 0.127 4.556; H -1.313 -1.077 3.659; O 2.660 0.710 -2.572; H 2.460 -0.254 -2.516; H 1.955 1.138 -2.063; O 1.444 -0.153 3.750; H 1.892 0.616 4.134; H 0.469 0.016 3.838; O 2.184 -4.514 2.586; H 2.039 -3.925 3.359; H 3.049 -4.233 2.203; O 4.935 0.753 -1.004; H 4.140 0.853 -1.584; H 4.903 1.510 -0.400; O -1.106 -2.801 3.509; H -0.298 -2.895 4.059; H -0.769 -2.978 2.601; O 0.171 -3.427 -1.620; H 0.202 -4.356 -1.892; H 0.191 -3.445 -0.627; O 3.750 -1.543 -0.040; H 4.287 -0.748 -0.275; H 3.325 -1.812 -0.891; O 2.388 -2.058 -2.360; H 1.573 -2.578 -2.130; H 2.829 -2.553 -3.067; O 0.267 -3.247 1.101; H 0.676 -2.350 1.119; H 0.948 -3.810 1.553; O 4.555 -3.727 1.390; H 5.249 -3.468 2.014; H 4.345 -2.906 0.880"}], "run_times": ["a search by a learned potential (OrbMol-v2, with a cheap continuum), with single points by B3LYP-D4 in C-PCM water in PySCF, 3 runs (3 to 16 atoms): 18 to 95 s each on 8 vCPUs (AMD EPYC).", "relaxation of the likeliest forms by B3LYP-D4 in C-PCM water, in PySCF, 3 runs (3 to 15 atoms): 17 to 305 s each on 4 vCPUs (AMD EPYC).", "a search by a learned potential (OrbMol-v2, with a cheap continuum), with single points and forces by B3LYP-D4 in C-PCM water in PySCF, 2 runs (13 to 25 atoms): 83 to 354 s each on 8 vCPUs (AMD EPYC, Intel Xeon).", "vibrations by B3LYP-D4 in C-PCM water, in PySCF, 5 runs (3 to 15 atoms): 5 to 231 s each on 4 vCPUs (AMD EPYC).", "def2-TZVPD single points in PySCF, in four functionals in SMD water, and in ωB97M-V also in C-PCM and a vacuum, 12 runs (3 to 22 atoms): 11 to 487 s each on 4 vCPUs (AMD EPYC).", "a search of outer waters by a learned potential (OrbMol-v2, with a cheap continuum), 9 runs (46 to 58 atoms): 643 to 1,469 s each on 32 vCPUs (AMD EPYC).", "relaxation with outer waters by B3LYP-D4 in C-PCM water, in PySCF, 9 runs (46 to 58 atoms): 387 to 1,046 s each on 16 vCPUs (AMD EPYC, Intel Xeon).", "def2-TZVPD single points in PySCF, in three functionals in SMD water, 8 runs (46 to 55 atoms): 637 to 1,659 s each on 16 vCPUs (AMD EPYC, Intel Xeon).", "vibrations with outer waters by B3LYP-D4 in C-PCM water, in PySCF, 9 runs (49 to 55 atoms): 1,102 to 2,787 s each on 32 vCPUs (AMD EPYC, Intel Xeon).", "relaxation of the likeliest forms by B3LYP-D4 in C-PCM water, in PySCF (25 atoms): 719 s on 8 vCPUs (Intel Xeon).", "vibrations by B3LYP-D4 in C-PCM water, in PySCF, 2 runs (19 to 22 atoms): 285 to 482 s each on 16 vCPUs (AMD EPYC).", "def2-TZVPD single points in PySCF, in three functionals in SMD water (58 atoms): 1,072 s on 32 vCPUs (Intel Xeon)."]}